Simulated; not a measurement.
{"fragment": "Si", "formula": "Si", "face": "CoSi₂(111)", "about": "Part of a network of reactions for the thermal atomic layer deposition of CoSi2 on itself. The slab was cut from the crystal at rev-vdW-DF2's lattice (a = 5.349 Å), and is 10.7 Å thick, with its lowest 50% of atoms held and Si outermost. In rev-vdW-DF2 it had the lowest surface energy of 18 endings of 9 low-index faces that aren't polar, each in its smallest cell, at chemical potentials midway between those of the film's equilibria with its two neighbouring solids. In rev-vdW-DF2's tests of this slab with Cl, CO and an adatom, a finer k-mesh than the energies' moved an energy of adsorption by up to 0.02 eV (1.6%), a wider cell (where the site was the same) by 0.01 eV (1.2%), and more held layers by 0.09 eV (7.5%), where the percentages are of those energies' mean size.", "method": "Plane-wave PAW DFT. rev-vdW-DF2 made the structures and vibrations, from starts that learned potentials proposed, and r²SCAN+rVV10, optB88-vdW and RPBE are single points on those structures. optB88-vdW is close kin to rev-vdW-DF2, so their agreement shows little, and RPBE has no dispersion, so it binds large fragments too weakly. A star marks what is adsorbed. Each fragment is alone in its cell on a clean face, where a film that grows is crowded and rough. Energies are electronic, with no zero-point energy unless they say so. The slab is Co36Si72, with its lowest 54 atoms held, in a cell of 1.12 nm² by 25 Å, with a dipole correction. Its k-mesh is 2×2 shifted for structures and 3×3 shifted for energies, which are extrapolated from a Gaussian smearing of 0.2 eV. Each energy had a search for lower electronic states. rev-vdW-DF2's also tested for a magnet, and the other methods have spin only where it found one. Free molecules and solids were relaxed in rev-vdW-DF2 too, in cells and meshes of their own, and each method has one cutoff for them and the slab. Atoms count as bonded within 1.22 times the sum of their covalent radii plus 0.1 Å, and hollows of different stacking aren't told apart. Wavenumbers are with the slab held still, so by the reduced mass the stretch of a bond to one of its atoms is too low, by up to about half where that atom is much the lighter.", "search": "The learned potential PET-MAD relaxed 32 starts, which were made by docking it at random sites. Another learned potential relaxed 48 more starts. DFT relaxed 2 of the proposed structures.", "known_errors": ["Against 9 binding energies of H, O and small molecules on Ru, Rh and Ir, derived from measurements, the mean absolute error was 0.33 eV (29% of the mean size) in rev-vdW-DF2, 0.49 (43%) in r²SCAN+rVV10, 0.33 (29%) in optB88-vdW and 0.29 (25%) in RPBE. In rev-vdW-DF2, all of them were too strong. RPBE's error is mostly that of NH₃ and two alkanes, which it binds too weakly or not at all. In rev-vdW-DF2, 7 differences between them of over 0.2 eV (0.61 on average) were 25% off, and 100% had the right sign. So rev-vdW-DF2 missed our pass mark (0.2 eV and 25%, with differences under 50% off and 85% right in sign). Trends between faces are barely tested. No measured case had a halogen, a precursor or a large ligand, or was on Mo or a compound.", "No measured case had B, Si, P, a bare cluster or a C–C scission, and the error in an energy of formation grows with each atom.", "A random 75 early fragments were searched again, about three times as hard and from another seed. In rev-vdW-DF2 that found a state over 0.1 eV lower (3% of a mean formation energy) in 6 of them, by at most 0.8 eV. The larger ones among them had had about 50 to 65 starts on PET-MAD, where later ones have 112."], "formation_energy_eV": {"reaction": "SiH4(g) → Si* + 2 H2(g)", "rev-vdW-DF2": -0.27, "r²SCAN+rVV10": -0.31, "optB88-vdW": -0.08, "RPBE": -0.16, "range": "0.23 eV, 112% of their mean size (0.23 eV without RPBE)", "signs": "agree"}, "in_rev-vdW-DF2": {"bonded": "Si to 3 Co and 4 Si", "bonds_to_the_slab_Å": {"Si1–Si(s)": [2.55, 2.55, 2.56, 2.72], "Si1–Co(s)": [2.76, 2.76, 2.76]}, "bader_charge_e": 0.23, "work_function_eV": {"clean": 5.15, "with_it": 5.03}, "d_band_centre_of_the_bonded_atoms_when_clean_eV": -1.26, "largest_move_of_a_slab_atom_Å": 0.12, "wavenumbers_cm-1": "156 160 194", "poses_and_their_eV_above_it_on_the_structures_mesh": [["Si to 3 Co and 4 Si", 0.0], ["Si to 1 Co and 3 Si", 0.41]], "structure_Å": "Si1 0.00 0.00 1.16; Si(s) 0.00 0.00 -1.56; Co(s) -1.83 -1.05 -0.62; Co(s) 0.00 2.11 -0.62; Co(s) 1.82 -1.05 -0.62; Si(s) 1.97 1.15 0.01; Si(s) -1.98 1.14 0.01; Si(s) -0.01 -2.28 0.01"}, "run_times": ["a search for a fragment's poses with the learned potential PET-MAD (109 atoms): 85 s on 16 vCPUs (AMD EPYC).", "relaxations with a learned potential, and not DFT (109 atoms): 6 s on one shared H100.", "rev-vdW-DF2 relaxation of a slab, 3 runs (108 to 109 atoms): 32 to 79 s each on 16 vCPUs (AMD EPYC).", "rev-vdW-DF2 single point on a slab, with a search for lower electronic states, 3 runs (108 to 109 atoms): 21 to 331 s each on 16 vCPUs (AMD EPYC).", "r²SCAN+rVV10 single point on a slab, with a search for lower electronic states, 2 runs (108 to 109 atoms): 135 to 189 s each on 16 vCPUs (AMD EPYC).", "optB88-vdW single point on a slab, with a search for lower electronic states, 2 runs (108 to 109 atoms): 38 to 59 s each on 16 vCPUs (AMD EPYC).", "RPBE single point on a slab, with a search for lower electronic states, 2 runs (108 to 109 atoms): 31 to 37 s each on 16 vCPUs (AMD EPYC).", "rev-vdW-DF2 force constants of an adsorbate by finite differences in the DFT code (109 atoms): 100 s on 16 vCPUs (AMD EPYC)."]}